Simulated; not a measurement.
{"formula": "Ba2CaNi3F12", "space_group": "R-3m", "property": "band gap", "method": {"name": "HSE06, without phonons or spin–orbit coupling", "program": "dft", "known_error": "In our tests on 44 magnetic insulators of 3d metals, HSE06 missed the measured gap, mostly an edge of absorption, by 0.7 eV on average, and was usually too wide."}, "notes": ["The least direct gap is taken within one spin.", "Excitations within a partly filled d shell can absorb light far below this gap.", "The remaining notes are on the crystal's structure and ground state.", "r²SCAN+U can choose the wrong magnetic order, or give one to a crystal that really has none."], "caution": "The crystal's structure or ground state is in some doubt; see the notes after the results.", "structure": {"cell": {"a": 7.212, "c": 16.777}, "sites": [["Ba", "6c", 0, 0, 0.3883], ["Ca", "3a", 0, 0, 0], ["Ni", "9d", 0.5, 0, 0.5], ["F", "18h", 0.1375, 0.8625, 0.1411], ["F", "18h", 0.1486, 0.8514, 0.7141]], "relaxed_in": "r²SCAN+U (U = 2.4 eV on Ni)", "starting_structure": "a calculated one from the Alexandria database"}, "values": {"band_gap_eV": 6.21, "gap_type": "between opposite spins", "valence_top_at": "Γ", "conduction_bottom_at": "Γ", "least_direct_gap_eV": 6.23, "least_direct_gap_at": "Γ", "sizes_of_the_largest_moments_within_atomic_spheres_μB": {"Ni": 1.75}}, "ground_state": {"method": "r²SCAN+U", "program": "dft", "energy_above_hull_meV_per_atom": 92, "band_gap_eV": 4.92, "magnetic_order": "ferrimagnetic", "kind_of_order_is_decided_in_this_method": false}, "notes_on_the_results": {"notes": ["The valence top is in the majority spin, and the conduction bottom in the other.", "The remaining notes are on the crystal's structure and ground state.", "The magnetic order is undecided, since the lowest states are too close to rank with confidence."]}, "run_times": {"this_property": ["HSE06 single point with band energies (18 atoms, 3×3×3 k-mesh, bands at 5 k-points, spin-polarised): 54 s on 16 vCPUs (AMD EPYC)."]}}